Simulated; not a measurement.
{"material": "amorphous Ge₅₀Sn₁₂Te₃₈", "nominal_atomic_percent": {"Ge": 50.0, "Sn": 12.0, "Te": 38.0}, "how_its_cells_were_made": "A learned potential (a NEP) cooled 6 melts of about 100 atoms (starting temperature 1200 K) at 0.7 K/ps, under 0.3 GPa, and another, PET-MAD, annealed them. VASP, in r²SCAN+rVV10 without spin, then relaxed each glass's atoms and volume at 0 K. The melts were cooled under a load, which was chosen to bring six trial glasses near their measured densities. So fast a quench leaves more disorder than a real glass has, and the composition may really crystallise or unmix.", "cell": "Number 3 of 6. One cell's values scatter about the glass's.", "atoms_in_the_cell": {"Ge": 50, "Sn": 12, "Te": 38}, "structure": {"method": "A learned potential's quench, last relaxed in r²SCAN+rVV10 by our DFT code.", "cubic_cell_side_angstrom": 14.226, "positions_angstrom": {"Ge": [[11.51, 12.42, 14.01], [0.65, 1.1, 4.21], [4.53, 8.89, 13.5], [13.06, 10.73, 9.41], [5.8, 8.74, 6.17], [14.21, 4.64, 2.46], [12.06, 7.62, 5.27], [3.04, 5.16, 12.05], [5.83, 10.96, 5.09], [2.45, 2.69, 12.08], [9.11, 6.8, 12.58], [9.62, 8.7, 1.74], [13.54, 0.33, 10.64], [4.46, 8.27, 9.83], [1.44, 8.3, 4.76], [13.43, 4.58, 14.05], [1.87, 8.52, 7.18], [3.27, 5.25, 0.99], [13.02, 0.21, 8.26], [0.34, 10.39, 7.44], [8.78, 9.11, 13.54], [3.57, 11.78, 8.45], [3.06, 9.4, 11.55], [8.56, 9.57, 8.65], [0.24, 12.25, 10.94], [14.06, 6.3, 4.4], [6.59, 12.13, 11.88], [4.88, 6.64, 2.32], [1.79, 12.29, 6.79], [11.06, 9.01, 9.7], [6.19, 13.02, 1.49], [2.71, 11.75, 10.79], [8.02, 2.83, 11.22], [0.72, 0.32, 6.67], [3.43, 11.78, 4.92], [11.26, 0.06, 11.87], [8.07, 7.76, 6.8], [8.98, 5.11, 0.25], [7.47, 12.75, 5.9], [9.11, 2.71, 2.31], [6.63, 9.75, 12.51], [4.48, 9.05, 1.77], [0.92, 2.17, 10.24], [9.54, 5.57, 8.0], [6.65, 14.15, 3.82], [0.95, 6.21, 12.97], [4.37, 1.3, 12.42], [4.04, 9.42, 7.77], [4.3, 13.07, 12.18], [6.85, 8.62, 10.31]], "Sn": [[0.77, 6.52, 8.68], [2.54, 0.96, 1.85], [3.3, 4.08, 6.08], [9.28, 2.04, 6.02], [12.73, 9.05, 13.71], [9.51, 8.44, 4.55], [12.36, 0.61, 1.32], [10.82, 3.86, 9.93], [7.27, 5.24, 5.54], [7.78, 12.31, 9.44], [8.15, 2.17, 13.95], [11.32, 13.77, 5.01]], "Te": [[2.36, 10.25, 2.94], [7.45, 3.38, 7.81], [3.65, 5.74, 9.45], [10.11, 4.79, 5.26], [6.74, 2.63, 3.64], [7.64, 6.09, 10.5], [1.57, 7.45, 1.03], [0.67, 2.21, 13.95], [8.06, 13.21, 13.8], [5.08, 2.08, 0.56], [11.11, 6.4, 1.32], [5.47, 13.48, 8.06], [4.12, 6.89, 4.86], [11.47, 6.83, 11.4], [6.67, 10.46, 2.57], [9.71, 0.05, 2.55], [9.62, 11.32, 4.95], [11.66, 10.46, 1.87], [11.06, 2.34, 13.28], [2.46, 1.71, 8.15], [14.15, 11.8, 13.53], [11.85, 2.43, 7.52], [5.54, 2.39, 10.43], [4.03, 0.09, 4.42], [0.45, 4.64, 6.38], [10.52, 10.59, 12.15], [13.31, 9.98, 5.17], [7.47, 6.3, 2.29], [0.68, 8.33, 11.35], [13.7, 4.34, 10.49], [9.25, 0.62, 10.04], [5.2, 6.3, 13.17], [12.01, 7.09, 7.85], [13.74, 13.0, 3.53], [11.45, 12.37, 8.04], [3.78, 12.4, 0.42], [12.7, 2.63, 3.56], [2.45, 3.71, 3.2]]}}, "density": {"method": "The volume that VASP's r²SCAN+rVV10 gave after the learned potential's quench.", "known_error": "It was about 4% under the measured density in 32 chalcogenide glasses and films.", "g_per_cm3": 5.71}, "thermal_conductivity": {"method": "Calculated by the harmonic theory of Allen and Feldman, in r²SCAN+rVV10 without spin, by our plane-wave PAW DFT code. That relaxed the cell's atoms again at its volume, to 0.003 eV/Å, and found its force constants by perturbation theory, at 300 eV and Γ. They were interpolated to 4×4×4 wavevectors. The long-ranged forces of the Born charges are left out in this cell, where the filled and empty levels at that k-point, which may be a defect's, lie within 0.5 eV, and the levels there are smeared by 0.05 eV. A mode's diffusivity sums its couplings to the others by the heat flux, and we gave that sum's delta function a Gaussian's standard deviation of 0.34 meV, which is four spacings of the lower half of the modes. The modes have Bose–Einstein statistics, and the structure is frozen at every temperature. Anharmonicity, the long free paths of sound waves, any electrons' heat and a film's interfaces are left out.", "known_error": "It usually reads low, and it failed its check on changes. For about 35 chalcogenide glasses and films at room temperature, it gave a median of about 0.75 of the measured value, and 0.6 to 1.15 for eight in ten. Most bulk selenides read about 0.7, as did Ge₂Sb₂Te₅, the best-measured film, while one laboratory's films and two Te-rich glasses mostly read high. It followed the changes among bulk Ge–Ga–Se glasses, but among like tellurides it did worse than assuming none. Other temperatures are unchecked, and many such glasses soften or crystallise below 600 K.", "at_300_k_w_per_m_k": 0.188, "along_x_y_and_z_at_300_k_w_per_m_k": [0.183, 0.186, 0.196], "by_temperature_w_per_m_k": {"100 K": 0.172, "150 K": 0.182, "200 K": 0.185, "250 K": 0.187, "300 K": 0.188, "400 K": 0.189, "500 K": 0.19, "600 K": 0.19}}, "run_times": ["r²SCAN+rVV10 relaxation, perturbation theory and Allen–Feldman sums in our DFT code (100 atoms): 907 s on 16 vCPUs (AMD EPYC)."]}